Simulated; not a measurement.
{"series": "Core levels after a step on β-Si₃N₄(0001) with 6.0 NH₂ and 6.0 NH per nm²: HfCl₄ loses one Cl after another, the first as it arrives from the gas", "what_changes": "the number of ligands already lost", "about": "These values are gathered from the members' own records, and the series may have further members that aren't given here. A pair of members is compared in the methods that have both. The methods disagree on it if two put it in opposite orders, each by more than any stated margin, and it's otherwise too close to tell if one is within that margin. Signs are counted likewise. A percentage is null where the mean size is within the margin. Agreement between methods doesn't show that they're right.", "quantities": [{"quantity": "Hf 4f7/2 binding energy from the clean face's vacuum level, in eV", "methods_and_checks": ["Plane-wave PAW DFT in VASP 6.6.1, as the difference of total energies with and without a core hole, corrected on a surface for the hole's periodic images. Each functional takes the same structure, which r²SCAN+rVV10 in our DFT code relaxed, mostly from a learned potential's proposal. Each element's binding energies are tied to one measured line, so the functionals' agreement on their size shows little, and it's their changes between members that test them. The runs have a frozen core, and on our test molecules r²SCAN's 2p shifts of Al, Si, P and S were on average 6 to 7% larger than all-electron PySCF's, by up to 0.6 eV, and some metals' were off by as large a share or more. A small shift whose initial- and final-state parts nearly cancel can be off by a larger one. A member with unlike atoms of an element gives the sort that its note names. Unless the quantity names an element, that atom can be of another element from one member to the next, as the one that binds comes first. Outside metals each face has its own zero, its vacuum level, so a change of binding energy between faces includes that of their potentials, and spectra wouldn't show it as it stands. Members can differ in their site and coverage, and their own records have the known errors."], "members": [{"member": "0", "note": "4f7/2 of Hf in Cl3Hf, bonded to 3 Cl, and to 4 N of the surface; its own record has a doubt; its sort is unchecked against measurements. Its energy was slow to settle, probably as electrons drifted into a level that the hole pulls down, so every functional's value may include some or all of that transfer.", "r²SCAN": 20.38, "HSE06": 20.37, "PBEsol": 19.96}, {"member": "1", "note": "4f7/2 of Hf in Cl2Hf, bonded to 2 Cl, and to 4 N of the surface; its sort is unchecked against measurements", "r²SCAN": 20.1, "HSE06": 20.07, "PBEsol": 19.72}], "agreement": {"margin": 0.1, "all methods": {"on_each_member's_sign": {"agree": 2, "disagree": 0}, "on_each_pair's_order": {"agree": 1, "disagree": 0}}, "HSE06 against r²SCAN": {"on_each_member's_sign": {"agree": 2, "disagree": 0}, "on_each_pair's_order": {"agree": 1, "disagree": 0}, "mean_difference": -0.02, "mean_absolute_difference_as_percent_of_the_mean_size": 0.1, "mean_absolute_difference_in_changes_between_members_as_percent_of_their_mean_size": 7.1}, "PBEsol against r²SCAN": {"on_each_member's_sign": {"agree": 2, "disagree": 0}, "on_each_pair's_order": {"agree": 1, "disagree": 0}, "mean_difference": -0.4, "mean_absolute_difference_as_percent_of_the_mean_size": 2.0, "mean_absolute_difference_in_changes_between_members_as_percent_of_their_mean_size": 14.3}}}, {"quantity": "Cl 2p3/2 binding energy from the clean face's vacuum level, in eV", "methods_and_checks": ["Plane-wave PAW DFT in VASP 6.6.1, as the difference of total energies with and without a core hole, corrected on a surface for the hole's periodic images. Each functional takes the same structure, which r²SCAN+rVV10 in our DFT code relaxed, mostly from a learned potential's proposal. Each element's binding energies are tied to one measured line, so the functionals' agreement on their size shows little, and it's their changes between members that test them. The runs have a frozen core, and on our test molecules r²SCAN's 2p shifts of Al, Si, P and S were on average 6 to 7% larger than all-electron PySCF's, by up to 0.6 eV, and some metals' were off by as large a share or more. A small shift whose initial- and final-state parts nearly cancel can be off by a larger one. A member with unlike atoms of an element gives the sort that its note names. Unless the quantity names an element, that atom can be of another element from one member to the next, as the one that binds comes first. Outside metals each face has its own zero, its vacuum level, so a change of binding energy between faces includes that of their potentials, and spectra wouldn't show it as it stands. Members can differ in their site and coverage, and their own records have the known errors."], "members": [{"member": "0", "note": "2p3/2 of Cl in Cl3Hf, bonded to Hf; the mean of 2 at 201.58 and 1 at 202.13 in r²SCAN; its sort is unchecked against measurements", "r²SCAN": 201.76, "HSE06": 201.75, "PBEsol": 201.83}, {"member": "1", "note": "2p3/2 of Cl in Cl2Hf, bonded to Hf; its sort is unchecked against measurements", "r²SCAN": 202.17, "HSE06": 202.16, "PBEsol": 202.2}], "agreement": {"margin": 0.1, "all methods": {"on_each_member's_sign": {"agree": 2, "disagree": 0}, "on_each_pair's_order": {"agree": 1, "disagree": 0}}, "HSE06 against r²SCAN": {"on_each_member's_sign": {"agree": 2, "disagree": 0}, "on_each_pair's_order": {"agree": 1, "disagree": 0}, "mean_difference": -0.01, "mean_absolute_difference_as_percent_of_the_mean_size": 0.0, "mean_absolute_difference_in_changes_between_members_as_percent_of_their_mean_size": 0.0}, "PBEsol against r²SCAN": {"on_each_member's_sign": {"agree": 2, "disagree": 0}, "on_each_pair's_order": {"agree": 1, "disagree": 0}, "mean_difference": 0.05, "mean_absolute_difference_as_percent_of_the_mean_size": 0.0, "mean_absolute_difference_in_changes_between_members_as_percent_of_their_mean_size": 9.8}}}, {"quantity": "shift from the substrate's own line, of a surface atom that the species has changed, in eV", "methods_and_checks": ["Plane-wave PAW DFT in VASP 6.6.1, as the difference of total energies with and without a core hole, corrected on a surface for the hole's periodic images. Each functional takes the same structure, which r²SCAN+rVV10 in our DFT code relaxed, mostly from a learned potential's proposal. Each element's binding energies are tied to one measured line, so the functionals' agreement on their size shows little, and it's their changes between members that test them. The runs have a frozen core, and on our test molecules r²SCAN's 2p shifts of Al, Si, P and S were on average 6 to 7% larger than all-electron PySCF's, by up to 0.6 eV, and some metals' were off by as large a share or more. A small shift whose initial- and final-state parts nearly cancel can be off by a larger one. A member with unlike atoms of an element gives the sort that its note names. Unless the quantity names an element, that atom can be of another element from one member to the next, as the one that binds comes first. Outside metals each face has its own zero, its vacuum level, so a change of binding energy between faces includes that of their potentials, and spectra wouldn't show it as it stands. Members can differ in their site and coverage, and their own records have the known errors."], "members": [{"member": "0", "note": "1s of surface N bonded to 2 Si, and to Hf of the species; its sort is unchecked against measurements", "r²SCAN": -0.52, "HSE06": -0.5, "PBEsol": -0.47}, {"member": "1", "note": "1s of surface N bonded to H and Si, and to Hf of the species; its sort is unchecked against measurements", "r²SCAN": 0.38, "HSE06": 0.39, "PBEsol": 0.36}], "agreement": {"margin": 0.1, "all methods": {"on_each_member's_sign": {"agree": 2, "disagree": 0}, "on_each_pair's_order": {"agree": 1, "disagree": 0}}, "HSE06 against r²SCAN": {"on_each_member's_sign": {"agree": 2, "disagree": 0}, "on_each_pair's_order": {"agree": 1, "disagree": 0}, "mean_difference": 0.015, "mean_absolute_difference_as_percent_of_the_mean_size": 3.3, "mean_absolute_difference_in_changes_between_members_as_percent_of_their_mean_size": 1.1}, "PBEsol against r²SCAN": {"on_each_member's_sign": {"agree": 2, "disagree": 0}, "on_each_pair's_order": {"agree": 1, "disagree": 0}, "mean_difference": 0.015, "mean_absolute_difference_as_percent_of_the_mean_size": 7.8, "mean_absolute_difference_in_changes_between_members_as_percent_of_their_mean_size": 7.8}}}]}